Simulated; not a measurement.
{"formula": "La2Pd4AuAl3", "space_group": "P-4m2", "property": "electric field gradients and quadrupole couplings", "method": {"name": "r²SCAN", "program": "our DFT code", "known_error": "These runs use's own PAW data, which differ from the ground state's."}, "notes": ["The gradients are for atoms at rest. Vzz is the tensor's principal value of largest size. A coupling is the size of eQVzz/h, for the isotope's tabulated quadrupole moment Q (Stone, IAEA, INDC(NDS)-0833, 2021). A site's number counts its element's sites in the structure's order.", "Spin–orbit coupling is left out, which can move the gradients at and beside Au. In our tests it moved some heavy elements' by next to nothing, and Bi's in Bi₂Se₃ by over half."], "structure": {"cell": {"a": 4.297, "c": 10.823}, "sites": [["La", "2g", 0, 0.5, 0.2544], ["Pd", "1a", 0, 0, 0], ["Pd", "1b", 0.5, 0.5, 0], ["Pd", "2g", 0, 0.5, 0.6536], ["Au", "1c", 0.5, 0.5, 0.5], ["Al", "1d", 0, 0, 0.5], ["Al", "2g", 0, 0.5, 0.8835]], "relaxed_in": "r²SCAN", "starting_structure": "a calculated one from the Alexandria database"}, "values": {"sites": {"La": {"Vzz_1e21_V_per_m2": -4.81, "asymmetry": 0.66, "isotope": "139La", "quadrupole_coupling_size_MHz": 24.0, "highest_NQR_line_MHz": 4.9}, "Pd1": {"Vzz_1e21_V_per_m2": 3.47, "asymmetry": 0.0, "isotope": "105Pd", "quadrupole_coupling_size_MHz": 55.4, "highest_NQR_line_MHz": 16.6}, "Pd2": {"Vzz_1e21_V_per_m2": 2.93, "asymmetry": 0.0, "isotope": "105Pd", "quadrupole_coupling_size_MHz": 46.8, "highest_NQR_line_MHz": 14.0}, "Pd3": {"Vzz_1e21_V_per_m2": -5.31, "asymmetry": 0.41, "isotope": "105Pd", "quadrupole_coupling_size_MHz": 84.7, "highest_NQR_line_MHz": 24.6}, "Au": {"Vzz_1e21_V_per_m2": 6.47, "asymmetry": 0.0, "Vzz_axis": "along c", "isotope": "197Au", "quadrupole_coupling_size_MHz": 85.6, "highest_NQR_line_MHz": 42.8}, "Al1": {"Vzz_1e21_V_per_m2": -2.38, "asymmetry": 0.0, "isotope": "27Al", "quadrupole_coupling_size_MHz": 8.45, "highest_NQR_line_MHz": 2.54}, "Al2": {"Vzz_1e21_V_per_m2": -1.1, "asymmetry": 0.02, "isotope": "27Al", "quadrupole_coupling_size_MHz": 3.9, "highest_NQR_line_MHz": 1.17}}}, "ground_state": {"method": "r²SCAN", "program": "our DFT code", "energy_above_hull_meV_per_atom": 84, "magnetic_order": "none"}, "notes_on_the_results": {"notes": ["By Löwdin's projections in our DFT code, Au's d orbitals hold 9.64 electrons, and dxy + dx²−y² − (dxz + dyz)/2 − dz² is −0.01, with z along the axis of Vzz. These counts move charge from anions to cations, so they compare only between sites with like neighbours, and to about 0.03 electron. A positive imbalance makes Vzz more positive, but uneven p orbitals, which aren't counted, often outweigh it.", "The gradient at Pd1, Pd2 and Pd3 is what is left of large parts that cancel. In our repeats of gradients over 0.3 × 10²¹ V/m² that passed our other checks, our DFT code's and VASP's sizes differed by over a quarter at 3 of 36 sites of Pd.", "The gradient at Au is less sure than the known error says. Those of linear gold(I) were 11 to 38% too small, and those of square-planar gold(III) up to 1.9 mm/s off, most of all where the measured one is near zero.", "At La, Pd1, Pd2, Pd3, Al1 and Al2, a coarser mesh of k-points may change the gradient by up to a quarter, or by 0.04 × 10²¹ V/m² where it is small."]}, "run_times": {"this_property": ["Our DFT code, r²SCAN single point with electric field gradients (10 atoms, 1,960 k-points): 4.2 min on 4 vCPUs (Intel Xeon).", "Our DFT code, r²SCAN single point with electric field gradients on a coarser k-mesh as a check (10 atoms, 968 k-points): 66 s on 4 vCPUs (Intel Xeon).", "Our DFT code, r²SCAN single point (10 atoms, 432 k-points): 32 s on 4 vCPUs (AMD EPYC).", "Together these used 23 vCPU-minutes."]}}